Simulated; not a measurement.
{"formula": "C8H10O3", "space_group": "P2_1", "property": "effective masses", "method": {"name": "r²SCAN+rVV10 without spin–orbit coupling or phonons, as the bare bands' conductivity masses, averaged over each edge's carriers at 300 K", "program": "The DFT code and BoltzTraP2 26.3.1"}, "notes": ["A carrier's mass is the harmonic mean over directions.", "The distance to the next band is the least at one k-point, among the states within 0.1 eV of the edge.", "A density-of-states mass gives the effective density of states at 300 K, and can lie under the conductivity mass where a band isn't parabolic.", "Coordinates of k are in the reciprocal axes of the conventional cell.", "The remaining notes are on the crystal's structure and ground state.", "In a crystal of molecules, the gap in r²SCAN+rVV10 was typically 35 to 45% narrower than by G₀W₀ in our tests."], "caution": "Some of these results are doubtful; see the notes after them.", "values": {"electron_mass_mₑ": 4.9, "electron_masses_by_direction_mₑ": {"along a": 2.0, "normal to the ab plane": 12, "along b": 33}, "electron_density_of_states_mass_mₑ": 6.6, "effective_density_of_conduction_states_at_300_K_per_cm3": 4.3e+20, "conduction_bottom_at": "Γ", "distance_to_the_next_conduction_band_eV": 0.0, "hole_mass_mₑ": 5.0, "hole_masses_by_direction_mₑ": {"along b": 2.6, "at 26° from a": 6.3, "at 7° from [10−1]": 17}, "hole_density_of_states_mass_mₑ": 4.1, "effective_density_of_valence_states_at_300_K_per_cm3": 2.1e+20, "valence_top_at": "zone-boundary point k = (0.5, 0, 0.5)", "distance_to_the_next_valence_band_eV": 0.13}, "structure": {"cell": {"a": 4.455, "b": 6.734, "c": 11.897, "beta": 89.07}, "sites": [["C", "2a", 0.016, 0, 0.2824], ["C", "2a", 0.1118, 0.0288, 0.3896], ["C", "2a", 0.152, 0.8115, 0.2323], ["C", "2a", 0.1761, 0.6362, 0.7743], ["C", "2a", 0.2365, 0.635, 0.8848], ["C", "2a", 0.2644, 0.7019, 0.3367], ["C", "2a", 0.2899, 0.8644, 0.4251], ["C", "2a", 0.4249, 0.7871, 0.9393], ["H", "2a", 0.068, 0.1595, 0.4398], ["H", "2a", 0.0826, 0.6022, 0.3653], ["H", "2a", 0.1397, 0.5205, 0.9385], ["H", "2a", 0.2011, 0.1511, 0.7895], ["H", "2a", 0.2749, 0.7524, 0.7222], ["H", "2a", 0.282, 0.8801, 0.9936], ["H", "2a", 0.3483, 0.8537, 0.1809], ["H", "2a", 0.4096, 0.2199, 0.0053], ["H", "2a", 0.4422, 0.0071, 0.6152], ["H", "2a", 0.4603, 0.3824, 0.1219], ["O", "2a", 0.0352, 0.1985, 0.8373], ["O", "2a", 0.4366, 0.8443, 0.5117], ["O", "2a", 0.4701, 0.0938, 0.682]], "relaxed_in": "r²SCAN+rVV10", "starting_structure": "a measured one from the Crystallography Open Database"}, "ground_state": {"method": "r²SCAN+rVV10", "program": "dft", "energy_above_hull_meV_per_atom": 221, "magnetic_order": "none"}, "notes_on_the_results": {"notes": ["HSE06 puts the valence top at zone-boundary point k = (0.5, 0, 0), so the holes' masses may differ from these.", "The remaining notes are on the crystal's structure and ground state.", "Its volume ends 7% smaller than in the measured structure from which it began. The calculation leaves out thermal and zero-point expansion."], "on_the_method": {"known_error": "We have no test on crystals of molecules or on bands as narrow as its electrons' and holes', whose masses depend strongly on the functional, and whose real carriers often hop as small polarons."}}, "run_times": {"this_property": ["r²SCAN+rVV10 single point with band energies, 5 runs (42 atoms, 30 k-points): from 11 s (bands at 48 k-points) to 29 s (bands at 320 k-points) on 16 vCPUs (AMD EPYC), summing to 98 s.", "BoltzTraP2, band interpolation and Boltzmann transport (42 atoms, 6 bands, 325 irreducible k-points): 5 s on 4 vCPUs (AMD EPYC).", "Together these used 26 vCPU-minutes."]}}